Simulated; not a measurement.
{"formula": "MnV4O12", "space_group": "C2", "property": "effective masses", "method": {"name": "r²SCAN+U without spin–orbit coupling or phonons, as the bare bands' conductivity masses, averaged over each edge's carriers at 300 K", "program": "The DFT code and BoltzTraP2 26.3.1"}, "notes": ["A carrier's mass is the harmonic mean over directions.", "The distance to the next band is the least at one k-point, among the states within 0.1 eV of the edge.", "The moments are held in their order, which a real crystal may have lost at 300 K. Another order, even of nearly the same energy, can halve or double a heavy mass.", "Values are capped at 50 mₑ. A heavier mass is only rough, and the interpolation's noise can make it far too light.", "These masses can depend strongly on the U, and with the same U two codes differed by a quarter in one of our tests. Real carriers in such a crystal may hop as small polarons, which are left out.", "The remaining notes are on the crystal's structure and ground state.", "In our tests on oxides, the gap in r²SCAN with a U missed measured ones by 0.5 eV on average, and was about as often too wide as too narrow.", "r²SCAN+U can choose the wrong magnetic order, or give one to a crystal that really has none."], "caution": "Some of these results are doubtful; see the notes after them.", "structure": {"cell": {"a": 9.809, "b": 8.482, "c": 5.883, "beta": 109.69}, "sites": [["Mn", "2a", 0, 0.0056, 0], ["V", "4c", 0.1993, 0.6686, 0.983], ["V", "4c", 0.2201, 0.4902, 0.5095], ["O", "4c", 0.0997, 0.0054, 0.3308], ["O", "4c", 0.1208, 0.1702, 0.9538], ["O", "4c", 0.1307, 0.5763, 0.7022], ["O", "4c", 0.1318, 0.8544, 0.9602], ["O", "4c", 0.156, 0.5621, 0.2002], ["O", "4c", 0.1826, 0.3075, 0.4928]], "relaxed_in": "r²SCAN+U (U = 1.7 eV on Mn and 1 eV on V)", "starting_structure": "a calculated one from the Materials Project"}, "values": {"electron_mass_mₑ": 4.7, "electron_masses_by_direction_mₑ": {"along b": 3.2, "at 11° from a": 4.1, "at 11° from the normal to the ab plane": 12}, "electron_density_of_states_mass_mₑ": 4.0, "effective_density_of_conduction_states_at_300_K_per_cm3": 2e+20, "distance_to_the_next_conduction_band_of_its_spin_eV": 0.19, "hole_mass_mₑ": 28, "hole_masses_by_direction_mₑ": {"at 18° from the normal to the bc plane": 11, "along b": "over 50", "at 18° from c": "over 50"}, "hole_density_of_states_mass_mₑ": 15, "effective_density_of_valence_states_at_300_K_per_cm3": 1.5e+21, "distance_to_the_next_valence_band_of_its_spin_eV": 0.09}, "ground_state": {"method": "r²SCAN+U", "program": "dft", "energy_above_hull_meV_per_atom": 66, "magnetic_order": "antiferromagnetic"}, "notes_on_the_results": {"notes": ["Holes: 11.4 mₑ at 18° from the normal to the bc plane, 98 along b and 120 at 18° from c, with a harmonic mean of 28.3. Their density-of-states mass, with all bands and valleys, is 15.4 mₑ. At the edge's own wavevector, the next band of its spin lies 0.17 eV lower. Among the states within 0.1 eV of the edge, that vertical distance falls to about 0.09 eV.", "The magnetic cell is twice as large as the crystal's primitive cell. That folds the bands, so the next band can be the same one, brought from another wavevector."], "on_the_method": {"known_error": "We have no test on magnets or on bands as narrow as its electrons' and holes', whose masses depend strongly on the functional and the U, and whose real carriers often hop as small polarons."}}, "run_times": {"this_property": ["r²SCAN+U single point with band energies, 6 runs (34 atoms, 90 k-points, spin-polarised): from 57 s (bands at 44 k-points) to 3.0 min (bands at 160 k-points) on 16 vCPUs (AMD EPYC), summing to 15 min.", "BoltzTraP2, band interpolation and Boltzmann transport (34 atoms, 16 bands, 171 irreducible k-points): 5 s on 4 vCPUs (AMD EPYC).", "Together these used 4.0 vCPU-hours."]}}